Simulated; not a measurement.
{"formula": "Na2BeGeO4", "space_group": "P2_1/c", "property": "surface energy and band edges", "of": {"face": "(1 0 2)", "termination": "NaO, with Na at 0.82 Å beneath it as cut"}, "method": {"name": "r²SCAN on a slab, with HSE06 for the band edges that are marked so", "program": "dft", "known_error": "In our tests on ten faces, ionisation energies were on average 0.4 eV off in HSE06 and 0.8 in r²SCAN, and up to 1.1 and 1.7 too low (MgO), and seven faces' affinities 0.3 and 0.4 eV off on average, and up to 0.9 and 1.2; the surface energy is untested."}, "notes": ["The band edges are the crystal's own, and leave out the face's states in the gap.", "The cut parts a slightly buckled plane of atoms, and a face that ends in the whole plane can have very different values.", "The cut breaks 13.6 Na–O (2.27 to 2.69 Å) and 4.5 Be–O (1.61 Å) bonds per nm², for the two new faces together.", "The slab is bare and stoichiometric. A learned potential (PET-OMat) chose its cut and starting positions, from which r²SCAN relaxed it, with its middle held. A reconstruction may have been missed.", "The remaining notes are on the crystal's structure and ground state.", "The gap in r²SCAN is typically 20 to 30% too narrow, by our tests."], "structure": {"cell": {"a": 7.221, "b": 4.996, "c": 10.088, "beta": 90.29}, "sites": [["Na", "4e", 0.0009, 0.2096, 0.3906], ["Na", "4e", 0.2606, 0.6844, 0.3627], ["Be", "4e", 0.4995, 0.6566, 0.0871], ["Ge", "4e", 0.279, 0.1557, 0.1601], ["O", "4e", 0.0517, 0.2379, 0.1222], ["O", "4e", 0.3123, 0.6882, 0.6269], ["O", "4e", 0.3142, 0.218, 0.3306], ["O", "4e", 0.4545, 0.171, 0.5747]], "relaxed_in": "r²SCAN", "starting_structure": "a calculated one from the Materials Project", "slab": {"atoms": 160, "thickness_A": 20.6, "surface_cell": {"a": 5.0, "b": 17.66, "gamma": 90.0}}}, "values": {"surface_energy_J_per_m2": 0.75, "ionisation_energy_eV": 6.0, "electron_affinity_eV": 1.39, "ionisation_energy_hse06_eV": 6.83, "electron_affinity_hse06_eV": 1.09, "gap_at_face_eV": 4.07, "filled_surface_states_above_valence_top_eV": 0.54, "tensile_surface_stress_averaged_over_directions_N_per_m": 0.7, "outer_atoms_move_out_from_slab_middle_A": {"O": 0.0, "Na": 0.06}}, "ground_state": {"method": "r²SCAN", "program": "dft", "energy_above_hull_meV_per_atom": 0, "magnetic_order": "none"}, "run_times": {"this_property": ["The learned potential PET-OMat, first guess at the structure, which DFT may not use (32 atoms): 10 s on 4 vCPUs (Intel Xeon).", "The learned potential PET-OMat, screening and relaxations of candidate slabs, 4 runs: from 2.6 min (at most 128 atoms, 1 face) to 14 min (at most 128 atoms, 12 faces) on 16 vCPUs (AMD EPYC), summing to 27 min.", "r²SCAN relaxation in a fixed cell, 6 runs (cell with vacuum): from 23 s (96 atoms, 4 k-points, 4 steps) to 1.9 min (160 atoms, 4 k-points, 5 steps) on 16 vCPUs, summing to 5.2 min.", "r²SCAN single point, 11 runs: from 7 s (64 atoms, 6 k-points, cell with vacuum) to 3.1 min (160 atoms, 10 k-points, cell with vacuum) on 16 vCPUs, summing to 8.3 min.", "r²SCAN single point (32 atoms, 45 k-points): 24 s on 4 vCPUs (Intel Xeon).", "r²SCAN single point with band energies, 3 runs (cell with vacuum): from 48 s (96 atoms, 15 k-points, bands at 29 k-points) to 2.9 min (160 atoms, 10 k-points, bands at 18 k-points) on 16 vCPUs, summing to 5.7 min.", "r²SCAN single point with band energies, 2 runs (32 atoms, bands at 1 k-point): 15 s (18 k-points) and 15 s (30 k-points) on 4 vCPUs (Intel Xeon).", "HSE06 single point with band energies (32 atoms, 18 k-points, bands at 1 k-point): 28 s on 16 vCPUs (Intel Xeon).", "HSE06 single point, 3 runs (cell with vacuum): from 72 s (64 atoms, 6 k-points) to 2.3 min (96 atoms, 3 k-points) on 16 vCPUs, summing to 5.2 min.", "Together these used 14 vCPU-hours.", "These runs were for 3 cuts of its faces together."]}}